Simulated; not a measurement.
{"property": "XPS core-level shifts at a defect", "host": "zinc-blende InP", "formula": "InP", "space_group": "F-43m", "defect": "Be on a site of In next to S on a site of P", "symbol": "Be_In–S_P(0)", "charge": 0, "series": ["Core-level shifts of Be in zinc-blende InP", "Core-level shifts of S in zinc-blende InP", "Core-level shifts of the host's atoms around a guest on a site of In next to S on a site of P in zinc-blende InP"], "method": "Every value is calculated by DFT, and not measured, in the plane-wave PAW program VASP 6.6.1. The cell has 216 sites, on a lattice from r²SCAN in our DFT code, with one mean-value k-point, a cutoff of 320 eV and the PAW files Be_GW, In, P_GW and S_GW. The In that gets a hole has In_d instead, whose d shell is in the valence, both with the hole and without, but not in the relaxation or the table of atoms. The start is the lowest state of this charge in an earlier search of many sites, shapes and spins, in r²SCAN and HSE06. Its relaxation is in the meta-GGA r²SCAN, as a closed shell. That state's bonds, charges and core levels are used to choose at most three atoms, within 5.5 Å of the defect. On that structure, r²SCAN, the screened hybrid HSE06 and the GGA PBEsol give each one's binding energy as the difference of two total energies (ΔSCF), without and with a whole core hole. Its electron leaves the cell, the valence electrons relax, and the atoms and the other core electrons are held. The hole has no spin, and there is no spin–orbit coupling. Such an energy holds a constant of the PAW file, so only its shift is given, from a reference in the same supercell. Our own code aligns each cell with the perfect one by its far atoms' core levels, and takes out the potential of a charged defect's images, as Kumagai and Oba's point charges (Phys. Rev. B 89, 195205) in the crystal's calculated static permittivity. Bader charges are from critic2, with the smooth valence density summed in the whole density's basins, so they can differ from all-electron ones. The warm-ups start from neutral atoms' density, which in a charged cell draws a harmless warning from VASP's mixer (BRMIX).", "definitions": "A positive shift is to a higher binding energy. It's that between two peaks of one sample, with one Fermi level, in the limit of few defects. A defect that moves the Fermi level also moves all the peaks together, which isn't counted. A charged defect's own potential is counted, with no screening by free carriers or by a nearby defect of the other sign. The initial-state part is from the Kohn–Sham core level in the ground state, and the screening part is the rest, which is negative where the electrons screen the hole better than at the reference. The final state is the one that an SCF with a closed shell reached, and there are no satellites, widths or intensities. Few atoms lie beside a dilute defect, so a shift doesn't show that its peak could be seen. A small v is a vacancy.", "lab_check": "This method missed its lab check, whose mark was a mean miss of 25%. On 36 shifts of a host's atom with one or two known bonds changed, r²SCAN's mean miss was 0.63 eV, or 56% of the measured shifts' mean size (59% in HSE06 and 52% in PBEsol). Of the 34 that were measured at 0.3 eV or more, it gave 33 the right sign and 1 almost no shift, but it gave the smaller shift of Si–H in silicon the wrong sign. All are lines of O, C, Si, Ge or As, so no metal's line was checked, and none was measured at a lone defect in a bulk crystal. They are of the same bond at a surface, at an interface or in a film, where its strain, screening and charge differ. Our shift was too large in 13 of the 14 where our defect was charged (mostly O–H), and too small in 15 of the 22 where it was neutral. On 6 shifts between two forms of a guest, mostly in heavily doped or implanted samples, r²SCAN's mean miss was 2.55 eV (89%), with every sign right. Most of that miss is from two shifts in SiO₂ between forms of opposite charge, which it made about 2.5 times too large.", "known_error": "In our tests in r²SCAN, a cell about twice as large moved 35 shifts at 16 charged defects by a mean 0.02 eV (1.5% of their mean size) and at most 0.08, and 12 shifts at 6 neutral ones by a mean 0.04 eV (6%) and at most 0.15, at a deep defect in silicon. A cutoff of 600 eV with harder PAW files for the light elements moved 20 shifts by a mean 0.01 eV (0.7%). Like atoms' core levels in the perfect cells differ by up to 0.04 eV, and mostly by under 0.01, so a shift of under 0.1 eV means little. Searching 61 defects again, with three times the random moves, found a lower state at 7 of their 183 stable charges (4%).", "notes": ["With one k-point, atoms that should be alike beside a deep defect in silicon can differ in their places and shifts, and the most shifted of them is the one given. This host's narrow gap probably gives it the same error.", "For Be 1s, r²SCAN's initial-state shifts are rough, and so are its screening parts. The whole shifts aren't affected.", "In our tests on a few gas molecules, the frozen core of this PAW file for S made S 2p shifts about 6% larger than all-electron ΔSCF's in PySCF."], "lines": [{"line": "Be 1s", "atom": "Be1", "which": "the defect's own Be", "neighbours_in_r²SCAN": "3 P at 2.22 Å and 1 S at 2.36 Å", "Bader_charge_in_r²SCAN_e": 1.58, "against": "the line of Be_In(-1) in the same crystal", "shift_eV": {"r²SCAN": 0.77, "HSE06": 0.79, "PBEsol": 0.71}, "agreement_between_methods": "The three methods agree on the sign. They span 0.08 eV, or 11% of their mean size.", "alignment_and_images_included_in_r²SCAN_eV": 0.17, "reference_sites_in_r²SCAN": [{"neighbours": "4 P at 2.24 Å", "Bader_charge_e": 1.57}]}, {"line": "S 2p", "atom": "S2", "which": "the defect's own S", "neighbours_in_r²SCAN": "1 Be at 2.36 Å and 3 In at 2.64 Å", "Bader_charge_in_r²SCAN_e": -1.0, "against": "the line of S_P(+1) in the same crystal", "shift_eV": {"r²SCAN": -0.3, "HSE06": -0.31, "PBEsol": -0.26}, "agreement_between_methods": "The three methods agree on the sign. They span 0.05 eV, or 17% of their mean size.", "parts_in_r²SCAN_eV": {"initial_state": -0.32, "screening": 0.02}, "alignment_and_images_included_in_r²SCAN_eV": -0.21, "reference_sites_in_r²SCAN": [{"neighbours": "4 In at 2.65 Å", "Bader_charge_e": -0.88}]}, {"line": "In 3d", "atom": "In8", "which": "the In whose bonds the defect changes most, or one of several such, which is on or near a site of its own, 2.6 Å from the nearest part of the defect", "neighbours_in_r²SCAN": "3 P at 2.54 to 2.56 Å and 1 S at 2.64 Å", "Bader_charge_in_r²SCAN_e": 0.88, "against": "the line of In in the perfect crystal", "shift_eV": {"r²SCAN": 0.34, "HSE06": 0.35, "PBEsol": 0.3}, "agreement_between_methods": "The three methods agree on the sign. They span 0.05 eV, or 15% of their mean size.", "parts_in_r²SCAN_eV": {"initial_state": 0.29, "screening": 0.05}, "alignment_and_images_included_in_r²SCAN_eV": -0.04, "reference_sites_in_r²SCAN": [{"neighbours": "4 P at 2.56 Å", "Bader_charge_e": 0.82}]}], "structure_in_r²SCAN": {"shape": "One Be lies on a 4-fold site of In, with 3 P at 2.22 Å and 1 S at 2.36 Å. One S lies on a 4-fold site of P, with 1 Be at 2.36 Å and 3 In at 2.64 Å. Those two atoms are 2.36 Å apart.", "largest_force_eV_per_Å": 0.03, "triplet_above_the_closed_shell_at_this_structure_and_k_point_eV": 1.68, "references": {"Be_In(-1)": "One Be lies on a 4-fold site of In, with 4 P at 2.24 Å.", "S_P(+1)": "One S lies on a 4-fold site of P, with 4 In at 2.65 Å."}, "primitive_cell_Å": ["2.9534 -2.9534 0.0000", "-2.9534 0.0000 -2.9533", "2.9534 2.9534 0.0000"], "supercell_matrix": [[-3, -6, -3], [-3, 0, 3], [-3, 0, -3]], "nearest_image_Å": 17.7}, "run_times": ["r²SCAN relaxation in VASP, with core levels and a triplet's single point, 3 runs (216 atoms): 1,553 to 1,774 s each on 16 vCPUs (AMD EPYC).", "r²SCAN relaxation of the perfect cell in VASP, with core levels (216 atoms): 286 s on 16 vCPUs (Intel Xeon).", "r²SCAN single point in VASP, and its Bader charges in critic2, 4 runs (216 atoms): 431 to 502 s each on 16 vCPUs (AMD EPYC, Intel Xeon).", "r²SCAN single points without a core hole and with each, in VASP, from a semilocal warm-up, 6 runs (216 atoms): 763 to 1,466 s each on 16 vCPUs (AMD EPYC, Intel Xeon).", "HSE06 single point without a core hole, in VASP, from a semilocal warm-up, 6 runs (216 atoms): 1,749 to 2,700 s each on 16 vCPUs (AMD EPYC, Intel Xeon).", "HSE06 single point with a core hole, in VASP, from a semilocal warm-up, 7 runs (216 atoms): 1,479 to 2,738 s each on 16 vCPUs (AMD EPYC, Intel Xeon).", "PBEsol single points without a core hole and with each, in VASP, from a semilocal warm-up, 6 runs (216 atoms): 291 to 674 s each on 16 vCPUs (AMD EPYC, Intel Xeon).", "PBEsol single point without a core hole, in VASP, from a semilocal warm-up (216 atoms): 126 s on 16 vCPUs (Intel Xeon)."]}